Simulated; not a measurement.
{"step": "Si3H8* → SiH3SiHSiH3* + H*", "covered_by": "F*, 8 in the cell, or 5.1 a nm²", "face": "PtSi(011)", "about": "Part of a network of reactions for the thermal atomic layer deposition of PtSi on itself. The slab was cut from the crystal at rev-vdW-DF2's lattice (a = 5.657, b = 3.626, c = 5.967 Å), and is 8.2 Å thick, with its lowest 50% of atoms held and Si outermost. In rev-vdW-DF2 it had the lowest surface energy of 37 endings of 9 low-index faces that aren't polar, each in its smallest cell, at chemical potentials midway between those of the film's equilibria with its two neighbouring solids. In rev-vdW-DF2's tests of this slab with Cl, CO and an adatom, a finer k-mesh than the energies' moved an energy of adsorption by up to 0.02 eV (1.4%), and more held layers by 0.11 eV (9.7%), where the percentages are of those energies' mean size.", "method": "Plane-wave PAW DFT in our DFT code. rev-vdW-DF2 made the structures and vibrations, from starts that learned potentials proposed, and r²SCAN+rVV10, optB88-vdW and RPBE are single points on those structures. optB88-vdW is close kin to rev-vdW-DF2, so their agreement shows little. RPBE has no dispersion, so it binds large fragments too weakly, to the slab and to each other. A star marks what is adsorbed. Energies are electronic, with no zero-point energy unless they say so. PET-MAD ran with D3 dispersion. The slab is Pt48Si48, with its lowest 48 atoms held, in a cell of 1.58 nm² by 27.5 Å, with a dipole correction. Its k-mesh is 2×2 shifted for structures and 2×2 shifted for energies, which are extrapolated from a Gaussian smearing of 0.2 eV. Each energy had a search for lower electronic states. rev-vdW-DF2's also tested for a magnet, and the other methods have spin only where it found one. In a bond or a structure the slab's atoms are marked (s) and the layer's (l), and z is from the slab's highest atom under the layer alone. Atoms count as bonded within 1.22 times the sum of their covalent radii plus 0.1 Å, and hollows of different stacking aren't told apart. Wavenumbers are with the slab held still, so by the reduced mass the stretch of a bond to one of its atoms is too low, by up to about half where that atom is much the lighter. The layer is held still too, so the stretch of a heavy atom's bond to one of its light atoms can be several times too low. The layer's copies are spectators, and whatever the equation names is added to them. Every structure has that same count, which stay whole on the slab but are arranged anew, and its energy is taken against the layer alone, as its own search arranged it, which needn't be the lowest way. What is added can squeeze the spectators into the rest of a small cell, which can cost more than on a wide face at this coverage. Only a metal atom that is added, bare or in a complex, may bond to spectators, and not if one of its ligands is their like. Any other bond to one counts as another species, and so as another step. Whether such a layer would form, or last at a process's temperature, isn't tested here. Each reactant and product is at its lowest found, in a cell of its own with the whole layer. But Si3H8* was sought by landing the free molecule, so a lower form may lie behind a barrier. A path may pass through such a form, and the values still count from the given one.", "the_layer_alone_in_rev-vdW-DF2": {"copies_by_their_bonds": {"F to 1 Si": 8}}, "search": "The learned potential PET-MAD began 18 scans and 40 guesses with the bonds half made, tried tops in 64 further arrangements of the spectators, and refined the lowest. DFT tried 2 of its lowest paths, and a lower one may exist. Moves between sites, of the spectators too, are taken to be faster than the step.", "known_errors": ["Against 15 barriers of small molecules on Ru, Rh, Ir and NiAl, derived from measurements (three are those of functionals that match molecular beams, one of them RPBE), the mean absolute error was 0.41 eV (46% of the mean size) in rev-vdW-DF2, 0.50 (55%) in r²SCAN+rVV10, 0.35 (39%) in optB88-vdW and 0.16 (18%) in RPBE. On average rev-vdW-DF2 put the 7 from the gas 0.56 eV (77%) too low, the 5 splittings on the surface 0.29 eV (31%) too low and the 3 recombinations 0.28 eV (22%) too high. In rev-vdW-DF2, 29 differences between them of over 0.2 eV (0.87 on average) were 58% off, and 86% had the right sign. So rev-vdW-DF2 missed our pass mark (0.2 eV and 25%, with differences under 50% off and 85% right in sign). RPBE met it. Trends between faces are barely tested. No measured case had a halogen, a precursor or a large ligand, or was on Mo or a silicide.", "That check is of clean faces. Among spectators only two values were checked, water's binding among O on Ru and CO's barrier to burning among O on Rh (with 0.44 of a layer, against the measured 0.5), and the mean absolute error was 0.18 eV (20% of the mean size) in rev-vdW-DF2, 0.33 (37%) in r²SCAN+rVV10, 0.18 (21%) in optB88-vdW and 0.27 (30%) in RPBE. These are too few for a pass.", "A lower arrangement may exist. A fragment that is no step's reactant has seldom had such a start.", "Of 161 random states and tops on covered faces, a search twice as long from another seed found one lower by over 0.1 eV for 29 (18%), by 1.12 eV at most, and only a higher one for 25. It found one for 1 of the 2 that had none.", "In 14 random cases with no spin in the narrower cells, VASP's r²SCAN+rVV10 gave the saddles' heights over their two ends within 0.008 eV of this program's on average (1.0% of their mean size), and 0.04 eV at worst."], "outcome": "The top is a saddle that was converged on DFT's forces, with a negative curvature along its mode. DFT relaxations from its two sides gave the structures before and after it. Those could stop at 0.05 eV/Å, so either may be a shelf and no true minimum.", "top_above_the_reactants_eV": {"covered": {"rev-vdW-DF2": 0.36, "r²SCAN+rVV10": 0.39, "optB88-vdW": 0.44, "RPBE": 0.64, "range": "0.28 eV, 61% of their mean size (0.08 eV without RPBE)"}, "clean": {"rev-vdW-DF2": 0.15, "r²SCAN+rVV10": 0.09, "optB88-vdW": 0.21, "RPBE": 0.19}}, "top_above_the_free_molecule_eV": {"covered": {"rev-vdW-DF2": -0.15, "r²SCAN+rVV10": -0.22, "optB88-vdW": -0.22, "RPBE": 1.17, "range": "1.39 eV, 316% of their mean size (0.07 eV without RPBE)", "signs": "differ, but only by RPBE's"}, "clean": {"rev-vdW-DF2": -0.33, "r²SCAN+rVV10": -0.43, "optB88-vdW": -0.38, "RPBE": 0.48}}, "top_above_the_products_eV": {"covered": {"rev-vdW-DF2": 0.35, "r²SCAN+rVV10": 0.45, "optB88-vdW": 0.35, "RPBE": 0.22, "range": "0.23 eV, 67% of their mean size (0.10 eV without RPBE)"}, "clean": {"rev-vdW-DF2": 1.62, "r²SCAN+rVV10": 1.86, "optB88-vdW": 1.64, "RPBE": 1.63}}, "reaction_energy_eV": {"covered": {"rev-vdW-DF2": 0.01, "r²SCAN+rVV10": -0.06, "optB88-vdW": 0.09, "RPBE": 0.42, "range": "0.48 eV, 331% of their mean size (0.15 eV without RPBE)", "signs": "differ"}, "clean": {"rev-vdW-DF2": -1.47, "r²SCAN+rVV10": -1.77, "optB88-vdW": -1.42, "RPBE": -1.44}}, "rise_of_the_top_from_the_clean_face_eV": {"rev-vdW-DF2": 0.18, "r²SCAN+rVV10": 0.21, "optB88-vdW": 0.16, "RPBE": 0.69, "range": "0.53 eV, 171% of their mean size (0.05 eV without RPBE)", "signs": "agree"}, "rates": {"about": "By transition-state theory, at kT/h over the highest in free energy of the top and the two sides, with no tunnelling, diffusion or count of equivalent paths. Where two fragments meet, a constant is per site, and is to be multiplied by both coverages. The adsorbate's atoms vibrate harmonically on a rigid slab, with imaginary modes and those under 50 cm⁻¹ raised to that, which understates the entropy of what is loosely bound. They leave out the layer's own vibrations and the entropy of its arrangements.", "°C": [200, 300, 400], "forward": {"rev-vdW-DF2_zero_point_change_to_the_top_eV": -0.04, "rev-vdW-DF2_prefactor_over_the_top_at_300_°C_per_s": "1.7e+12", "log10_rate_constant_per_s": {"rev-vdW-DF2": [8.7, 9.4, 9.8], "r²SCAN+rVV10": [8.5, 9.1, 9.6], "optB88-vdW": [7.9, 8.7, 9.3], "RPBE": [5.7, 6.9, 7.7], "range": [3.0, 2.5, 2.1], "range_without_RPBE": [0.8, 0.7, 0.5]}}, "backward": {"rev-vdW-DF2_zero_point_change_to_the_top_eV": -0.05, "rev-vdW-DF2_prefactor_over_the_top_at_300_°C_per_s": "1.1e+13", "log10_rate_constant_per_s": {"rev-vdW-DF2": [9.8, 10.4, 10.8], "r²SCAN+rVV10": [8.8, 9.6, 10.1], "optB88-vdW": [9.8, 10.4, 10.9], "RPBE": [11.2, 11.6, 11.8], "range": [2.4, 2.0, 1.7], "range_without_RPBE": [1.0, 0.8, 0.8]}}, "from_the_gas": {"about": "Of an ideal gas that is trapped at every collision, and then either leaves or takes this step, on 15 sites a nm². It assumes a free way to where the path begins, which may be a ready hole in the layer, so the real chance may be orders of magnitude lower.", "collisions_per_site_and_s_at_10_Pa": [8400.0, 7600.0, 7000.0], "log10_chance_per_collision_if_the_way_in_is_free": {"rev-vdW-DF2": [-3.8, -3.9, -4.0], "r²SCAN+rVV10": [-3.1, -3.4, -3.5], "optB88-vdW": [-3.1, -3.4, -3.5], "RPBE": [-17.9, -15.6, -13.9], "range": [14.8, 12.2, 10.4], "range_without_RPBE": [0.7, 0.5, 0.5]}}}, "in_rev-vdW-DF2": {"apart": {"Si3H8*": "no bond to the slab", "H*": "H to 1 Pt", "SiH3SiHSiH3*": "Si to 1 Pt"}, "along_the_path": {"before": {"eV_against_the_top_on_the_structures_mesh": -0.38, "parting_Si5–H7_Å": 1.58, "bonded": "no bond to the slab"}, "top": {"eV_against_the_top_on_the_structures_mesh": 0.0, "parting_Si5–H7_Å": 2.0, "bonded": "Si to 1 Pt; H to 1 Pt"}, "after": {"eV_against_the_top_on_the_structures_mesh": -0.03, "parting_Si5–H7_Å": 2.3, "bonded": "Si to 1 Pt; H to 2 Pt"}}, "at_the_top": {"bonds_to_the_slab_Å": {"Si5–Pt(s)": [2.62], "H7–Pt(s)": [1.69]}, "own_bonds_Å": {"Si1–H2": 1.49, "Si1–H3": 1.49, "Si1–H4": 1.5, "Si1–Si5": 2.36, "Si5–H6": 1.49, "Si5–Si8": 2.36, "Si8–H9": 1.49, "Si8–H10": 1.49, "Si8–H11": 1.49}, "bader_charge_e": 0.4, "bader_charges_e": {"Si1": 2.04, "Si5": 0.76, "Si8": 2.07}, "work_function_eV": {"the_layer_alone": 6.17, "with_it": 5.7}, "wavenumbers_cm-1": "285i 58 74 89 107 116 151 177 215 227 383 438 465 496 504 508 540 684 722 826 846 904 906 913 917 1564 2116 2132 2151 2158 2160 2176 2186", "to_the_nearest_spectators_Å": ["Si5–F(l) 3.08", "Si8–F(l) 3.09", "Si5–F(l) 3.20"], "structure_Å": "Si1 0.00 0.00 3.03; H2 0.86 -1.17 3.35; H3 -0.30 0.77 4.27; H4 0.70 0.89 2.05; Si5 -2.07 -0.72 2.14; H6 -3.08 0.26 2.64; H7 -1.00 -0.87 0.47; Si8 -2.70 -2.86 2.91; H9 -2.67 -3.90 1.83; H10 -1.74 -3.24 3.99; H11 -4.07 -2.75 3.46; Pt(s) -2.30 -0.27 -0.42; F(l) -1.91 2.33 1.71; F(l) 0.02 -3.43 1.55; F(l) -5.20 -0.49 1.53"}}, "notes": ["The two faces' tops are bound in unlike ways, so their difference includes a change of path.", "In RPBE the reactant lies above the free molecule at this structure, so barriers and rates from that state mean little there."], "doubts": ["The barrier to getting through the layer from the gas has no estimate here, and may be what limits this step.", "Some of these results are doubtful; see the notes after them."], "notes_on_the_results": {"doubts": ["On PET-MAD 11 of 56 starts of Si3H8* broke up, so it may split where it reaches the slab, as most of those starts put it in a ready hole in the layer. Its state is only the lowest that stayed whole."]}, "run_times": ["a search for a fragment's layers with the learned potential PET-MAD (120 atoms): 4,439 s on 16 vCPUs (AMD EPYC).", "anneals by molecular dynamics, and relaxations with a learned potential, and not DFT (104 atoms): 102 s on one shared H100.", "relaxations with a learned potential, and not DFT (104 atoms): 1 s on one shared H100.", "rev-vdW-DF2 relaxation of a slab in our DFT code, 3 runs (104 atoms): 104 to 330 s each on 16 vCPUs (AMD EPYC, Intel Xeon).", "rev-vdW-DF2 single point on a slab in our DFT code, with a search for lower electronic states, 4 runs (104 to 115 atoms): 37 to 2,406 s each on 16 vCPUs (AMD EPYC, Intel Xeon).", "a search for a fragment's poses with the learned potential PET-MAD (107 atoms): 632 s on 16 vCPUs (AMD EPYC).", "a search for a step's saddles with the learned potential PET-MAD, 2 runs (107 to 115 atoms): 1,278 to 1,731 s each on 16 vCPUs (AMD EPYC, Intel Xeon).", "a search for a fragment's poses among spectators with the learned potential PET-MAD (115 atoms): 651 s on 16 vCPUs (Intel Xeon).", "rev-vdW-DF2 search for a saddle and its ends in our DFT code, with the learned potential PET-MAD choosing the steps (115 atoms): 1,123 s on 16 vCPUs (Intel Xeon).", "r²SCAN+rVV10 single point on a slab in our DFT code, with a search for lower electronic states, 2 runs (104 to 115 atoms): 185 to 819 s each on 16 vCPUs (AMD EPYC, Intel Xeon).", "optB88-vdW single point on a slab in our DFT code, with a search for lower electronic states, 2 runs (104 to 115 atoms): 48 to 66 s each on 16 vCPUs (AMD EPYC, Intel Xeon).", "RPBE single point on a slab in our DFT code, with a search for lower electronic states, 2 runs (104 to 115 atoms): 48 to 121 s each on 16 vCPUs (Intel Xeon).", "rev-vdW-DF2 force constants of an adsorbate by finite differences in our DFT code, 2 runs (115 atoms): 989 to 1,660 s each on 16 vCPUs (Intel Xeon)."]}